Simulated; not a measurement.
{"formula": "Na3Bi2ScTe6", "space_group": "C2/m", "property": "refractive index and optical absorption", "method": {"name": "r²SCAN with spin–orbit coupling, by independent particles, with the shift that would give HSE06's gap without the coupling, and without excitons, local fields or phonons", "program": "dft", "known_error": "In our tests it missed 15 measured gaps of compounds of Tl, Pb or Bi by 0.4 eV on average, mostly too low, and eight refractive indices were 4% too high."}, "notes": ["Each transition is smeared by 0.1 eV, which limits how well an onset is placed.", "The remaining notes are on the crystal's structure and ground state.", "Without spin–orbit coupling, the gap in r²SCAN+rVV10 of a compound of Pb, Bi or Po can be far wider than the real one, as it is in PbTe and Bi₂Te₃.", "With spin–orbit coupling a gap in r²SCAN+rVV10 is usually too narrow, so it needn't be nearer the real one than the gap without."], "structure": {"cell": {"a": 7.608, "b": 13.184, "c": 7.854, "beta": 108.87}, "sites": [["Na", "2a", 0, 0, 0], ["Na", "4g", 0, 0.3228, 0], ["Bi", "4h", 0, 0.1649, 0.5], ["Sc", "2d", 0, 0.5, 0.5], ["Te", "4i", 0.2619, 0, 0.7353], ["Te", "8j", 0.2355, 0.3414, 0.732]], "relaxed_in": "r²SCAN+rVV10", "starting_structure": "a calculated one from the Alexandria database"}, "values": {"refractive_index_at_long_wavelengths": 3.46, "electronic_permittivity": 12.0, "refractive_index_at_589_nm": 3.96, "refractive_index_at_589_nm_by_polarisation": {"along b": 4.1, "nearly perpendicular to the ab plane": 3.61, "at 6° from a": 4.32}, "birefringence_at_long_wavelengths": 0.588, "birefringence_at_589_nm": 0.718, "abbe_number": null, "onset_of_direct_absorption_at_1_per_μm_eV": 1.73, "onset_above_band_gap_eV": 0.35, "onset_of_direct_absorption_at_10_per_μm_eV": 1.73, "direct_absorption_at_589_nm_per_μm": 35, "efficiency_of_an_ideal_solar_cell_0.5_μm_thick_by_direct_absorption_percent": 21.3}, "ground_state": {"method": "r²SCAN+rVV10", "program": "dft", "energy_above_hull_meV_per_atom": 6, "magnetic_order": "none"}, "notes_on_the_results": {"notes": ["Every transition is moved up by 0.42 eV, which without the coupling would make the least direct gap 2.27 eV, as in HSE06. The coupling narrows r²SCAN's least direct gap by 0.54 eV, to 1.31 eV, which the shift makes 1.73 eV. It narrows r²SCAN's band gap by 0.65 eV, and the same change turns the 2.03 eV in HSE06 into 1.37 eV.", "All polarisations reach 1 per μm together, at 1.73 eV.", "Up to 9 eV, the mean ε₂, smoothed by 0.1 eV, has peaks of 14 at 2.0 eV, 14 at 2.9 eV, 14 at 4.0 eV and 5.0 at 7.1 eV.", "Light of 589 nm lies above the direct gap, so the index there is the real part of a complex one, which we haven't tested and which can change fast with the wavelength. The mean index doesn't rise from 656 nm to 486, where it is 4.60 and 3.55, so it has no Abbe number.", "Sunlight (AM1.5G) offers 33.9 mA/cm² above the band gap of 1.37 eV, of which a film 500 nm thick on a mirror, with no reflection at its front, absorbs 21.7 by direct transitions. With only the radiative loss of a perfect absorber with that gap, a film's efficiency would be 21.3%. With so indirect a gap a real film also absorbs with a phonon's help, as silicon does, and could be far more efficient.", "Without the coupling, by the same functional and shift, absorption would reach 1 per μm at 2.27 eV, which is 0.24 eV above its band gap of 2.03 eV; the spread between polarisations would be 0.28 eV; the index at 589 nm would be 4.26; a film's efficiency would be 14.9%.", "HSE06's own gap with the coupling is 1.24 eV, where this spectrum takes 1.37."]}, "run_times": {"this_property": ["r²SCAN single point, 2 runs (12 atoms): 9 s (3×3×3 k-mesh) and 19 s (108 k-points) on 4 vCPUs (AMD EPYC).", "r²SCAN single point with band energies, 2 runs (12 atoms, 3×3×3 k-mesh): 10 s (bands at 70 k-points) and 11 s (bands at 52 k-points) on 16 vCPUs (Intel Xeon).", "r²SCAN single point with band energies, 2 runs (12 atoms, 3×3×3 k-mesh): 11 s (bands at 15 k-points) and 15 s (bands at 30 k-points) on 4 vCPUs (AMD EPYC).", "HSE06 single point with band energies (12 atoms, 3×3×3 k-mesh, bands at 10 k-points): 34 s on 16 vCPUs (Intel Xeon).", "r²SCAN+SOC single point with band energies (12 atoms, 3×3×3 k-mesh, with a search for the band edges over many further k-points): 13 s on 16 vCPUs (Intel Xeon).", "r²SCAN+SOC single point with independent-particle optics (12 atoms, 100 k-points, 800-point k-mesh for the optics, 306 bands): 10 min on 16 vCPUs (Intel Xeon).", "r²SCAN single point with independent-particle optics (12 atoms, 100 k-points, 800-point k-mesh for the optics, 153 bands): 64 s on 16 vCPUs (Intel Xeon).", "r²SCAN single point with independent-particle optics (12 atoms, 60 k-points, 153 bands, k·p interpolation between the k-points): 2.1 min on 4 vCPUs (AMD EPYC).", "Together these used 3.5 vCPU-hours."]}}